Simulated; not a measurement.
{"formula": "Li4Ni3Fe(PO4)4", "space_group": "Pm", "property": "effective masses", "method": {"name": "r²SCAN+U without spin–orbit coupling or phonons, as the bare bands' conductivity masses, averaged over each edge's carriers at 300 K", "program": "The DFT code and BoltzTraP2 26.3.1"}, "notes": ["A carrier's mass is the harmonic mean over directions.", "The distance to the next band is the least at one k-point, among the states within 0.1 eV of the edge.", "A density-of-states mass is that of one band with both spins which would hold as many carriers.", "The moments are held in their order, which a real crystal may have lost at 300 K. Another order, even of nearly the same energy, can halve or double a heavy mass.", "Values are capped at 50 mₑ. A heavier mass is only rough, and the interpolation's noise can make it far too light.", "These masses can depend strongly on the U, and with the same U two codes differed by a quarter in one of our tests. Real carriers in such a crystal may hop as small polarons, which are left out.", "Coordinates of k are in the reciprocal axes of the conventional cell.", "The remaining notes are on the crystal's structure and ground state.", "In our tests on oxides, the gap in r²SCAN with a U missed measured ones by 0.5 eV on average, and was about as often too wide as too narrow.", "r²SCAN+U can choose the wrong magnetic order, or give one to a crystal that really has none."], "caution": "Some of these results are doubtful; see the notes after them.", "values": {"electron_mass_mₑ": 8.9, "electron_masses_by_direction_mₑ": {"along b": 3.1, "at 3° from c": "over 50", "at 3° from the normal to the bc plane": "over 50"}, "electron_density_of_states_mass_mₑ": 7.8, "effective_density_of_conduction_states_at_300_K_per_cm3": 5.5e+20, "conduction_bottom_at": "zone-boundary point k = (0.5, 0.5, 0)", "distance_to_the_next_conduction_band_of_its_spin_eV": 0.06, "distance_to_the_conduction_bottom_of_the_other_spin_eV": 0.09, "hole_mass_mₑ": "over 50", "hole_masses_by_direction_mₑ": {"along a": 31, "along b": "over 50", "along c": "over 50"}, "hole_density_of_states_mass_mₑ": 12, "effective_density_of_valence_states_at_300_K_per_cm3": 1e+21, "valence_top_at": "zone-boundary point k = (0.5, 0.5, 0)", "distance_to_the_next_valence_band_of_its_spin_eV": 1.74, "distance_to_the_valence_top_of_the_other_spin_eV": 1.27}, "structure": {"cell": {"a": 4.679, "b": 5.895, "c": 10.104, "beta": 90.13}, "sites": [["Li", "2c", 0, 0.2498, 0], ["Li", "2c", 0.5005, 0.2514, 0.4947], ["Ni", "1a", 0.0166, 0, 0.7193], ["Ni", "1a", 0.4825, 0, 0.2233], ["Ni", "1b", 0.9814, 0.5, 0.2733], ["Fe", "1b", 0.5271, 0.5, 0.7745], ["P", "1a", 0.5815, 0, 0.9039], ["P", "1a", 0.9172, 0, 0.4031], ["P", "1b", 0.0836, 0.5, 0.5864], ["P", "1b", 0.4149, 0.5, 0.0942], ["O", "1a", 0.2424, 0, 0.3983], ["O", "1a", 0.2563, 0, 0.8974], ["O", "1a", 0.7002, 0, 0.0462], ["O", "1a", 0.7963, 0, 0.545], ["O", "1b", 0.208, 0.5, 0.4449], ["O", "1b", 0.2926, 0.5, 0.9527], ["O", "1b", 0.7407, 0.5, 0.0977], ["O", "1b", 0.7586, 0.5, 0.5881], ["O", "2c", 0.2195, 0.2915, 0.6578], ["O", "2c", 0.2759, 0.2921, 0.1649], ["O", "2c", 0.7228, 0.2051, 0.8318], ["O", "2c", 0.7766, 0.2068, 0.3315]], "relaxed_in": "r²SCAN+U (U = 2.4 eV on Ni and 2.5 eV on Fe)", "starting_structure": "a calculated one from the Materials Project"}, "ground_state": {"method": "r²SCAN+U", "program": "dft", "energy_above_hull_meV_per_atom": 2, "magnetic_order": "ferrimagnetic"}, "notes_on_the_results": {"notes": ["Electrons, whose edge lies at the zone-boundary point k = (0.5, 0.5, 0): 3.06 mₑ along b, 130 at 3° from c and 260 at 3° from the normal to the bc plane, with a harmonic mean of 8.87. Their density-of-states mass, that of one band with both spins which would hold as many carriers as all their valleys do, is 7.84 mₑ. At the edge's own wavevector, the next band of its spin lies 0.09 eV higher. Among the states within 0.1 eV of the edge, that vertical distance falls to about 0.06 eV. The other spin's edge lies about 0.09 eV higher.", "Holes, whose edge lies at the zone-boundary point k = (0.5, 0.5, 0): 31.4 mₑ along a, 100 along b and 2000 along c, with a harmonic mean of 71. Their density-of-states mass, that of one band with both spins which would hold as many carriers as all their valleys do, is 12.0 mₑ. At the edge's own wavevector, the next band of its spin lies 1.83 eV lower. Among the states within 0.1 eV of the edge, that vertical distance falls to about 1.74 eV. The other spin's edge lies about 1.27 eV lower."], "on_the_method": {"known_error": "We have no test on magnets or on bands as narrow as its electrons' and holes', whose masses depend strongly on the functional and the U, and whose real carriers often hop as small polarons."}}, "run_times": {"this_property": ["r²SCAN+U single point with band energies, 4 runs (28 atoms, 128 k-points, spin-polarised): from 60 s (bands at 57 k-points) to 5.4 min (bands at 320 k-points) on 16 vCPUs, summing to 10 min.", "BoltzTraP2, band interpolation and Boltzmann transport (28 atoms, 7 bands, 312 irreducible k-points): 4 s on 4 vCPUs (Intel Xeon).", "Together these used 2.7 vCPU-hours."]}}